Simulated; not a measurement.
{"formula": "Ca8Zn2In", "space_group": "Imm2", "property": "plasma frequency and Fermi velocity", "method": {"name": "r²SCAN", "program": "The DFT code and BoltzTraP2 26.3.1", "known_error": "In our tests on 28 metals, its plasma frequencies missed the measured ones by 13% in the median and were mostly too high, most of all in the magnets Fe and FeSn, at 1.7 and 2.6 times the measured."}, "notes": ["BoltzTraP2 interpolated the bands from 1874 irreducible k-points. The sums over the Fermi surface are at 300 K, without spin–orbit coupling. The plasma frequency is Drude's, unscreened. All electrons are taken to have one mean free path λ, which isn't calculated. Correlations that make electrons heavier are left out.", "These are the figures of the magnetic order that is given, and can change much with that order."], "caution": "The crystal's structure or ground state is in some doubt; see the notes after the results.", "structure": {"cell": {"a": 5.441, "b": 17.624, "c": 7.434}, "sites": [["Ca", "2a", 0, 0, 0], ["Ca", "2b", 0, 0.5, 0.2013], ["Ca", "4d", 0, 0.1586, 0.6289], ["Ca", "4d", 0, 0.2111, 0.0944], ["Ca", "4d", 0, 0.3975, 0.7796], ["Zn", "4d", 0, 0.3379, 0.3864], ["In", "2a", 0, 0, 0.4236]], "relaxed_in": "r²SCAN", "starting_structure": "a calculated one from the Alexandria database"}, "values": {"plasma_frequency_eV": 1.78, "rms_fermi_velocity_1e5_m_per_s": 2.55, "resistivity_times_mean_free_path_1e-16_ohm_m2": 44.8, "lowest_plasma_frequency_eV": 1.7, "highest_plasma_frequency_eV": 1.86, "resistivity_times_mean_free_path_along_best_axis_1e-16_ohm_m2": 41.6, "resistivity_times_mean_free_path_along_worst_axis_1e-16_ohm_m2": 48.6, "spin_polarisation_of_current_percent": -70}, "ground_state": {"method": "r²SCAN", "program": "dft", "energy_above_hull_meV_per_atom": 31, "magnetic_order": "ferromagnetic", "kind_of_order_is_decided_in_this_method": false}, "notes_on_the_results": {"notes": ["The plasma frequency is 1.86 eV along a, 1.78 along c and 1.70 along b, with a root mean square of 1.78.", "The resistivity times λ is 41.6 × 10⁻¹⁶ Ω m² along a, 44.9 along c and 48.6 along b, with a harmonic mean of 44.8.", "The mean plasma frequency is 0.70 eV for the majority spin and 1.64 eV for the minority spin, which add in squares. In these sums the two spins have 0.07 and 0.54 states per eV and atom, with root-mean-square velocities of 2.92 and 2.50 × 10⁵ m/s. With one relaxation time, the current's spin polarisation is 70%, in favour of the minority spin.", "The remaining notes are on the crystal's structure and ground state.", "DFT often gives a metal weak moments that the real one lacks, so this one's may not be real."]}, "run_times": {"this_property": ["r²SCAN single point with band energies, 10 runs (11 atoms, 240 k-points, spin-polarised): from 64 s (bands at 48 k-points) to 2.5 min (bands at 937 k-points) on 16 vCPUs (AMD EPYC), summing to 17 min.", "BoltzTraP2, band interpolation and Boltzmann transport, 5 runs (11 atoms, 14 bands): from 4 s (48 irreducible k-points) to 26 s (1,874 irreducible k-points) on 4 vCPUs (AMD EPYC), summing to 45 s.", "Together these used 4.6 vCPU-hours."]}}